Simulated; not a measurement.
{"series": "Pairs of a vacancy of Ga with a defect on a site of Sb in zinc-blende GaSb, at the charge 0", "what_changes": "the partner", "about": "These values are gathered from the members' own records, and the series may have further members that aren't given here. A pair of members is compared in the methods that have both. The methods disagree on it if two put it in opposite orders, each by more than any stated margin, and it's otherwise too close to tell if one is within that margin. Signs are counted likewise. A percentage is null where the mean size is within the margin. Agreement between methods doesn't show that they're right.", "quantities": [{"quantity": "the relaxation volume, in Å³", "methods_and_checks": ["Plane-wave PAW DFT, from supercells' stresses, with each method on its own lattice. Against measurements, and as a share of their mean size, HSE06 missed the volumes of 12 dopants in Si, Ge, GaAs and diamond by 20% on average, the pressure shifts of 16 levels in Si, Ge, GaAs and InP by 19%, and the traceless dipoles of 6 defects in Si and diamond by 26%, with every clear sign right. Most of those levels' shifts are largely the band's own. No other host was checked, and so no oxide or nitride."], "members": [{"member": "Te on a site of Sb", "HSE06": -17.4, "DD-r²SCAN": -16.9, "r²SCAN": -17.9}, {"member": "a vacancy of Sb", "HSE06": 0.5, "DD-r²SCAN": 0.1, "r²SCAN": -0.5}], "agreement": {"margin": 0.7, "all methods": {"on_each_member's_sign": {"agree": 1, "disagree": 0, "too_close_to_tell": 1}, "on_each_pair's_order": {"agree": 1, "disagree": 0}}, "DD-r²SCAN against HSE06": {"on_each_member's_sign": {"agree": 1, "disagree": 0, "too_close_to_tell": 1}, "on_each_pair's_order": {"agree": 1, "disagree": 0}, "mean_difference": 0.05, "mean_absolute_difference_as_percent_of_the_mean_size": 5.0, "mean_absolute_difference_in_changes_between_members_as_percent_of_their_mean_size": 5.0}, "r²SCAN against HSE06": {"on_each_member's_sign": {"agree": 1, "disagree": 0, "too_close_to_tell": 1}, "on_each_pair's_order": {"agree": 1, "disagree": 0}, "mean_difference": -0.75, "mean_absolute_difference_as_percent_of_the_mean_size": 8.4, "mean_absolute_difference_in_changes_between_members_as_percent_of_their_mean_size": 2.8}}}]}